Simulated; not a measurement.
{"formula": "PbGe(PO4)2", "space_group": "C2/c", "property": "lattice thermal conductivity", "of": {"temperature_K": 600}, "method": {"name": "the phonons' Boltzmann equation with three-phonon, four-phonon and isotope scattering, and wave-like tunnelling between branches, on forces from r²SCAN", "program": "The DFT code, phono3py 4.13 and FourPhonon 1.3, with our own scripts for the force constants", "known_error": "In our test of r²SCAN near 300 K on 7 crystals with such strongly damped phonons, it was typically a factor of 1.4 from the measured value, and mostly too low."}, "notes": ["The crystal is taken as perfectly ordered, and any mixing of its elements on one kind of site, as in a solid solution, would usually lower the conductivity, and greatly if their masses differ widely.", "The conductivity is a mean over directions, for the perfect lattice as it is at 0 K, whether or not that survives to this temperature.", "The force constants were fitted to the forces in 70 randomly displaced supercells, with Born charges found by perturbation theory with r²SCAN.", "The strongest bonds set the cubic forces' share, which says little of a loosely held atom.", "The carriers' medians are weighted by the heat that each mode carries, and that of the free path needn't be the product of the other two. These medians follow whichever modes still carry the heat, so more scattering can raise them.", "Branches are counted from the lowest at each wavevector.", "The phonons' mesh has 270 wavevectors, and a listed mode's share of the heat is that of all its equivalent wavevectors together. The modes nearest Γ also stand for the longer waves that the mesh misses, so their shares, and those of the lowest frequencies, depend on the mesh. The four-phonon rates are sampled at random, so the lifetime and share of a mode that is scattered mostly that way can be far off.", "Tunnelling between branches is in the conductivity, and is left out of the shares of the heat and of the medians.", "Wavevectors q are in the reciprocal axes of the conventional cell.", "The vibrations are calculated without spin–orbit coupling, which can shift them with such heavy atoms.", "The remaining notes are on the crystal's structure and ground state.", "The gap in r²SCAN is typically 20 to 30% too narrow, by our tests.", "With spin–orbit coupling a gap in r²SCAN is usually too narrow, so it needn't be nearer the real one than the gap without."], "caution": "Some of these results are doubtful; see the notes after them.", "values": {"conductivity_W_per_m_K": 1.1, "conductivity_by_axis_W_per_m_K": {"a": 0.89, "b": 1.4, "c": 1.1}, "principal_conductivities_W_per_m_K": [0.81, 1.1, 1.4], "isotopically_pure_conductivity_W_per_m_K": 1.1, "conductivity_in_100_nm_grains_W_per_m_K": 1.1, "conductivity_by_axis_within_one_100_nm_grain_W_per_m_K": {"a": 0.87, "b": 1.4, "c": 1.1}, "frequency_below_which_heat_is_carried_in_100_nm_grains_cm-1": {"50%": 166, "90%": 637}, "percent_of_heat_by_the_lowest_three_branches_in_100_nm_grains": 26, "lattice_thermal_diffusivity_mm2_per_s": 0.39, "isochoric_heat_capacity_MJ_per_m3_K": 2.84, "heat_carriers": {"median_free_path_nm": 0.8, "median_speed_km_per_s": 1.9, "median_lifetime_ps": 0.41, "percent_of_heat_capacity_that_carries_half_the_heat": 6.5}, "frequency_below_which_heat_is_carried_cm-1": {"50%": 151, "90%": 592}, "percent_of_heat_by_frequency_cm-1": {"0 to 200": 56, "200 to 400": 24, "400 to 600": 10, "600 to 800": 2, "800 to 1000": 1, "1000 to 1200": 6}, "percent_of_heat_by_branch": {"1": 7, "2": 18, "3": 4, "4": 2, "5": 1, "6": 2, "7 to 72": 67}, "modes_that_carry_the_most_heat": [{"branch": 2, "at": "q = (0, 0, 1/5)", "equivalent_wavevectors": 2, "frequency_cm-1": 31, "speed_km_per_s": 2.8, "lifetime_ps": 9.0, "percent_of_heat": 2.6}, {"branch": 2, "at": "q = (1/3, 1/9, 0)", "equivalent_wavevectors": 4, "frequency_cm-1": 30, "speed_km_per_s": 2.5, "lifetime_ps": 7.5, "percent_of_heat": 2.6}, {"branch": 2, "at": "q = (1/3, 0, −1/5)", "equivalent_wavevectors": 2, "frequency_cm-1": 29, "speed_km_per_s": 2.8, "lifetime_ps": 9.2, "percent_of_heat": 2.6}, {"branch": 2, "at": "q = (1/3, 0, 0)", "equivalent_wavevectors": 2, "frequency_cm-1": 25, "speed_km_per_s": 3.1, "lifetime_ps": 8.7, "percent_of_heat": 2.6}, {"branch": 1, "at": "q = (0, 0, 1/5)", "equivalent_wavevectors": 2, "frequency_cm-1": 24, "speed_km_per_s": 2.5, "lifetime_ps": 9.2, "percent_of_heat": 2.0}, {"branch": 2, "at": "q = (1/3, 1/9, −1/5)", "equivalent_wavevectors": 4, "frequency_cm-1": 33, "speed_km_per_s": 2.3, "lifetime_ps": 3.0, "percent_of_heat": 1.0}, {"branch": 1, "at": "q = (0, 1/9, 1/5)", "equivalent_wavevectors": 4, "frequency_cm-1": 30, "speed_km_per_s": 2.1, "lifetime_ps": 3.5, "percent_of_heat": 0.9}, {"branch": 1, "at": "q = (1/3, 0, −1/5)", "equivalent_wavevectors": 2, "frequency_cm-1": 25, "speed_km_per_s": 2.8, "lifetime_ps": 3.0, "percent_of_heat": 0.8}], "heat_capacity_weighted_anharmonic_linewidth_percent_of_frequency": 6.8, "cubic_forces_at_classical_thermal_displacements_percent_of_harmonic": 18, "four_phonon_percent_of_heat_carrying_phonons_scattering": 20, "tunnelling_percent_of_conductivity": 51}, "structure": {"cell": {"a": 16.518, "b": 5.065, "c": 7.979, "beta": 115.11}, "sites": [["Pb", "4e", 0, 0.673, 0.25], ["Ge", "4c", 0.25, 0.25, 0], ["P", "8f", 0.1494, 0.2395, 0.2649], ["O", "8f", 0.0554, 0.2852, 0.1173], ["O", "8f", 0.1515, 0.0272, 0.8641], ["O", "8f", 0.1694, 0.4643, 0.4105], ["O", "8f", 0.2234, 0.2309, 0.1996]], "relaxed_in": "r²SCAN", "starting_structure": "a calculated one from the Materials Cloud three-dimensional crystals database, as copied in the data set Massive Atomic Diversity"}, "ground_state": {"method": "r²SCAN", "program": "dft", "energy_above_hull_meV_per_atom": 0, "magnetic_order": "none"}, "notes_on_the_results": {"notes": ["The direction of the lowest principal value lies 5° from the normal to b and c.", "The conductivity would be 18% higher without four-phonon scattering, and unchanged in the relaxation-time approximation.", "Our own correction for the longest sound waves, which phono3py's mesh samples poorly, gives 4% of the conductivity.", "The grains' walls are taken to scatter every phonon. The conductivity in grains includes 0.57 W/(m K) of tunnelling, which was calculated again with the walls' scattering added to the modes' widths. The values by axis within one grain include tunnelling.", "Tunnelling isn't calculated again for the mean values without four-phonon scattering and with one isotope of each element, but is held at 0.57 W/(m K).", "By the fitted force constants, the lowest optical mode at Γ is 32 cm⁻¹, moving the atoms mostly along c, with 56% of its kinetic energy on Pb, 21% on O, 13% on Ge and 10% on P; and the lowest mode of the waves that double the cell, at the zone-boundary point q = (1, 0, 0), is 26 cm⁻¹, moving the atoms mostly along c, with 99% of its kinetic energy on Pb. Under 40 cm⁻¹ the fit can be off by tens of cm⁻¹, and can hide a weak instability. A mode can be low because its atoms are heavy, so these shares needn't show which atom is held most loosely.", "At 600 K its phonons are strongly damped. Heat then also shifts their frequencies, which is left out, and can change the value by a third or more.", "A separate calculation of its harmonic spectrum, by frozen waves, found no imaginary mode at its own wavevectors."]}, "run_times": {"this_property": ["Drawing of randomly displaced supercells: 3 s on 4 vCPUs (AMD EPYC).", "r²SCAN single point, 74 runs: from 7 s (120 atoms, 2 k-points) to 26 s (96 atoms, 2×2×2 k-mesh) on 16 vCPUs, summing to 17 min.", "r²SCAN DFPT permittivity and Born charges with their ground state (24 atoms, 36 k-points, further k-points of its own for the field's response): 26 s on 16 vCPUs (Intel Xeon).", "phono3py and FourPhonon, phonon Boltzmann transport with three-phonon scattering and randomly sampled four-phonon processes, after a fit of force constants to given forces (24 atoms, 270 three-phonon q-points): 13 min on 16 vCPUs (Intel Xeon).", "Together these used 8.3 vCPU-hours."]}}